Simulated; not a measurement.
{"material": "amorphous SiO₂/largely crystalline HfO₂ with an oxide layer of 50% Li and 50% Lu", "family": "dipole layers between amorphous silica and largely crystalline hafnia", "design": {"dopant": "Li", "codopant": "Lu", "share": 50}, "added_cations_1e14_per_cm2": {"Li": 3.63, "Lu": 3.63}, "method": "Learned potentials made this structure. NEP89 quenched the two films, and PET-MAD relaxed them, and then, with every mass set to 25 u, melted the middle of the stack at 5000 K, held it at 3200 K for 4.5 ps, cooled it to 1400 K in 9 ps and then to 100 K, and relaxed it. r²SCAN at 500 eV (PAW, Γ point, dipole correction) then relaxed it for up to 12 steps, towards 0.12 eV/Å. Atoms tagged 0 stayed where the potentials put them, and those tagged 2 moved as one body. The undoped stacks' and crystalline oxides' values were calculated beforehand in the DFT code, with the same PAW files. A threshold shift is the vacuum step of a blank, which is the same stack with a layer of HfO₂, less this stack's.", "check_against_measurements": "This method missed its check: for six elements, differences between mean shifts were 0.32 V off, where 0.25 was allowed and predicting no change gives 0.44. That supports a large change's direction, and not its size. The other quantities are unchecked. No measured shift was compared for Li. No measured shift was compared for Lu.", "limits": "There is no silicon channel, gate metal or fixed charge, and the layer was put at the interface by hand. The potentials have no explicit long-range electrostatics. PET-MAD's energies favour large dipoles more than r²SCAN's do, so it probably exaggerates differences between layers. The slab's free faces can set its gap. The melt's height is fixed by an assumed volume for each oxide, which the added thickness mostly repeats.", "note": "This is one small glass. Its step scatters from glass to glass by 0.6 to 1.2 V, depending on the layer, so only the mean of many is a prediction. A state's shares are as the DFT code divides it among the atoms, and another division would give other shares.", "zero_of_the_shifts": "The blank only adds HfO₂ to HfO₂, which should shift nothing, yet its vacuum step lies 0.26 ± 0.05 V from that of the stack with no layer, for an unknown cause. So the zero of these shifts is unsure by about that much, and those from the blank were mostly more negative than the measured ones.", "threshold_shift_of_all_cells_V": {"mean": -0.632, "standard_error": 0.084, "cells": 128, "mean_from_the_stack_with_no_layer": -0.367}, "r2SCAN": {"vacuum_step_hafnia_less_silica_eV": -1.598, "slab_gap_eV": 4.082, "highest_filled_state_shares": {"O": 0.93, "Si": 0.01, "Hf": 0.03, "Lu": 0.02, "Li": 0.01}, "lowest_empty_state_shares": {"O": 0.45, "Si": 0.0, "Hf": 0.54, "Lu": 0.01, "Li": 0.0}, "threshold_shift_V": 0.368, "largest_force_left_eV_per_angstrom": 0.048, "dopants": {"Li": {"effective_coordination_number": 2.89, "oxygen_bond_angstrom": 1.954, "share_of_its_oxygens_on_Si": 0.55, "share_of_its_oxygens_on_Hf": 0.55}, "Lu": {"effective_coordination_number": 5.16, "oxygen_bond_angstrom": 2.205, "share_of_its_oxygens_on_Si": 0.26, "share_of_its_oxygens_on_Hf": 0.79}}, "Si_O_Si_bridges": 42, "oxygens_on_one_Si": 12, "O_O_bonds": 0}, "structure_from_the_learned_potentials": {"cell_angstrom": [10.5, 10.5, 28.0], "elements": "O Si O O Si Si O O O O O Si O Si O Si O O Si O O O O Si Si O Si O Si O Si O O O Si Si O O Si O O O Si O Si O Si Si Si O O O Si Si O O O Si O O O O O O O Si O O O O O O O O O Hf Hf O O O O O O O O Hf O O O O O O O Hf O O O O O O Hf Hf O O O O Hf O Hf Hf O O O Hf Hf O O O O Hf O O O Hf O Hf O O O Hf Hf Hf O Hf O Hf O Hf Hf Hf Hf O O Hf O Lu Lu O Li Li Lu O O Li O O Lu O O Li", "tags": "1000001100100110001011011011110010101011100100010011000011100010000010102122111222221221122212122111122111111221111212211121222222222211112211111111111111111111", "positions_angstrom": [[8.538, 9.304, 9.554], [5.124, 1.172, 6.164], [5.323, 3.706, 8.502], [8.865, 1.651, 5.866], [7.66, 2.62, 6.385], [10.136, 1.412, 6.836], [2.1, 5.108, 11.992], [3.903, 0.494, 10.352], [8.237, 4.099, 6.133], [4.528, 6.225, 8.508], [9.96, 9.289, 11.612], [8.641, 9.618, 7.993], [7.549, 8.554, 5.142], [3.648, 1.177, 11.809], [4.902, 4.285, 14.585], [0.167, 6.698, 8.528], [8.772, 8.165, 7.291], [3.753, 8.69, 8.968], [2.95, 10.063, 9.393], [9.89, 0.076, 7.715], [10.066, 7.006, 14.369], [6.0, 9.093, 12.1], [0.75, 8.021, 7.731], [9.157, 8.266, 10.64], [0.392, 0.051, 11.178], [2.434, 0.303, 8.027], [6.345, 7.778, 11.266], [7.975, 7.502, 11.42], [2.158, 3.9, 10.973], [3.316, 4.39, 9.903], [5.025, 7.752, 8.552], [9.002, 6.321, 5.323], [6.362, 1.922, 10.224], [10.246, 2.674, 7.865], [7.482, 2.684, 11.198], [6.013, 2.256, 8.698], [10.317, 1.148, 10.156], [3.163, 4.462, 7.104], [10.115, 2.652, 9.559], [0.556, 0.828, 12.656], [5.51, 6.436, 11.648], [3.552, 1.296, 5.783], [1.809, 5.321, 6.802], [4.919, 1.629, 12.693], [9.44, 5.14, 6.351], [1.423, 5.681, 8.355], [2.34, 0.419, 6.417], [8.867, 6.134, 15.043], [8.935, 7.883, 5.683], [7.305, 10.165, 7.269], [1.66, 9.854, 10.396], [7.908, 5.329, 14.074], [4.047, 4.688, 8.496], [1.264, 8.144, 6.182], [5.156, 1.198, 7.801], [0.493, 4.634, 6.082], [6.145, 7.976, 9.657], [1.634, 0.288, 13.809], [8.731, 3.17, 10.229], [9.471, 5.82, 7.829], [0.996, 1.225, 6.012], [10.416, 8.448, 5.278], [9.416, 5.111, 16.224], [2.024, 6.709, 5.936], [6.22, 2.295, 5.673], [6.49, 9.203, 6.221], [7.465, 2.416, 7.989], [5.609, 8.139, 7.076], [10.188, 7.186, 9.982], [2.268, 9.375, 5.895], [0.808, 3.57, 10.135], [5.518, 10.246, 5.486], [4.606, 4.927, 22.808], [3.624, 2.642, 17.122], [7.09, 10.176, 21.041], [8.565, 3.176, 22.428], [9.989, 6.805, 18.754], [5.861, 8.274, 19.223], [5.26, 6.857, 14.224], [1.841, 3.173, 21.042], [4.608, 8.425, 22.805], [7.088, 3.177, 21.045], [9.813, 3.185, 20.84], [4.609, 1.426, 22.805], [3.3, 8.319, 18.861], [5.976, 4.927, 21.335], [4.566, 10.178, 20.848], [8.766, 1.433, 18.01], [0.932, 1.23, 19.038], [1.841, 6.673, 21.044], [2.166, 1.421, 22.855], [9.86, 1.428, 22.794], [8.394, 10.051, 14.664], [0.727, 4.923, 21.327], [0.595, 10.211, 16.942], [7.42, 8.427, 22.856], [2.165, 4.921, 22.857], [8.684, 9.305, 17.374], [2.243, 5.444, 15.013], [5.57, 1.289, 19.136], [1.815, 1.535, 17.171], [0.73, 8.422, 21.325], [4.562, 6.678, 20.85], [5.524, 4.887, 19.2], [3.119, 5.696, 17.589], [8.616, 2.2, 15.337], [9.782, 8.819, 15.418], [2.676, 2.475, 11.629], [6.113, 5.268, 13.27], [0.731, 1.422, 21.324], [7.421, 1.425, 22.855], [5.923, 9.653, 17.132], [8.091, 7.409, 15.736], [7.051, 7.885, 17.426], [5.204, 3.091, 18.362], [2.166, 8.424, 22.856], [5.484, 6.687, 17.039], [7.09, 6.676, 21.046], [1.843, 10.174, 21.039], [4.001, 6.214, 15.533], [8.098, 6.619, 18.475], [0.507, 3.022, 16.885], [9.859, 4.928, 22.801], [9.909, 10.45, 18.682], [9.861, 8.425, 22.796], [8.566, 6.674, 22.429], [4.561, 3.181, 20.85], [9.813, 6.677, 20.84], [7.419, 4.926, 22.858], [3.311, 3.172, 22.434], [8.567, 10.174, 22.426], [5.978, 1.425, 21.334], [9.816, 10.177, 20.84], [3.313, 10.172, 22.431], [0.464, 8.58, 19.189], [8.878, 3.184, 16.898], [2.144, 1.348, 14.992], [4.43, 6.564, 18.766], [3.313, 6.672, 22.434], [5.979, 8.426, 21.333], [4.693, 9.954, 18.727], [3.182, 10.465, 17.487], [0.468, 7.334, 16.944], [2.019, 8.666, 17.356], [6.782, 3.061, 17.231], [7.423, 0.595, 16.355], [1.192, 5.094, 16.771], [0.929, 9.502, 14.458], [4.599, 9.521, 15.669], [3.642, 6.006, 11.223], [6.613, 0.228, 13.156], [3.242, 8.1, 15.944], [5.683, 0.778, 15.066], [9.253, 1.516, 13.648], [0.487, 5.173, 18.973], [6.755, 3.91, 11.922], [4.267, 2.291, 14.754], [7.972, 1.567, 12.272], [2.952, 0.087, 12.865], [1.28, 5.919, 13.461]]}, "structure_after_r2SCAN": {"cell_angstrom": [10.5, 10.5, 28.0], "elements": "O Si O O Si Si O O O O O Si O Si O Si O O Si O O O O Si Si O Si O Si O Si O O O Si Si O O Si O O O Si O Si O Si Si Si O O O Si Si O O O Si O O O O O O O Si O O O O O O O O O Hf Hf O O O O O O O O Hf O O O O O O O Hf O O O O O O Hf Hf O O O O Hf O Hf Hf O O O Hf Hf O O O O Hf O O O Hf O Hf O O O Hf Hf Hf O Hf O Hf O Hf Hf Hf Hf O O Hf O Lu Lu O Li Li Lu O O Li O O Lu O O Li", "tags": "1000001100100110001011011011110010101011100100010011000011100010000010102122111222221221122212122111122111111221111212211121222222222211112211111111111111111111", "positions_angstrom": [[8.552, 9.306, 9.558], [5.124, 1.172, 6.164], [5.323, 3.706, 8.502], [8.865, 1.651, 5.866], [7.66, 2.62, 6.385], [10.136, 1.412, 6.836], [2.175, 5.055, 11.988], [3.977, 0.525, 10.249], [8.237, 4.099, 6.133], [4.528, 6.225, 8.508], [10.004, 9.294, 11.603], [8.641, 9.618, 7.993], [7.549, 8.554, 5.142], [3.813, 1.144, 11.74], [5.247, 4.264, 14.49], [0.167, 6.698, 8.528], [8.772, 8.165, 7.291], [3.753, 8.69, 8.968], [2.985, 10.069, 9.37], [9.89, 0.076, 7.715], [10.401, 6.904, 14.195], [5.99, 9.078, 12.047], [0.75, 8.021, 7.731], [9.185, 8.274, 10.64], [0.466, 0.03, 11.154], [2.434, 0.303, 8.027], [6.366, 7.764, 11.23], [8.001, 7.518, 11.429], [2.238, 3.842, 10.985], [3.345, 4.372, 9.896], [5.025, 7.752, 8.552], [9.002, 6.321, 5.323], [6.422, 1.874, 10.197], [10.246, 2.674, 7.865], [7.572, 2.631, 11.128], [6.013, 2.256, 8.698], [10.358, 1.11, 10.14], [3.163, 4.462, 7.104], [10.182, 2.62, 9.548], [0.726, 0.8, 12.618], [5.597, 6.385, 11.599], [3.552, 1.296, 5.783], [1.809, 5.321, 6.802], [5.101, 1.539, 12.625], [9.44, 5.14, 6.351], [1.423, 5.681, 8.355], [2.34, 0.419, 6.417], [9.228, 5.991, 14.857], [8.935, 7.883, 5.683], [7.305, 10.165, 7.269], [1.718, 9.829, 10.378], [8.262, 5.21, 13.874], [4.047, 4.688, 8.496], [1.264, 8.144, 6.182], [5.156, 1.198, 7.801], [0.493, 4.634, 6.082], [6.174, 7.973, 9.627], [1.863, 0.209, 13.694], [8.802, 3.167, 10.181], [9.471, 5.82, 7.829], [0.996, 1.225, 6.012], [10.416, 8.448, 5.278], [9.8, 4.956, 16.013], [2.024, 6.709, 5.936], [6.22, 2.295, 5.673], [6.49, 9.203, 6.221], [7.465, 2.416, 7.989], [5.609, 8.139, 7.076], [10.198, 7.183, 9.984], [2.268, 9.375, 5.895], [0.902, 3.479, 10.149], [5.518, 10.246, 5.486], [5.03, 4.751, 22.63], [3.965, 2.523, 16.976], [7.514, 10.0, 20.863], [8.989, 3.0, 22.249], [10.381, 6.644, 18.584], [6.27, 8.115, 19.056], [5.659, 6.857, 14.165], [2.264, 2.997, 20.864], [5.032, 8.249, 22.627], [7.511, 3.001, 20.867], [10.237, 3.009, 20.662], [5.032, 1.25, 22.627], [3.707, 8.154, 18.684], [6.399, 4.751, 21.157], [4.99, 10.002, 20.67], [9.149, 1.292, 17.862], [1.304, 1.067, 18.896], [2.264, 6.497, 20.866], [2.59, 1.245, 22.677], [10.284, 1.252, 22.616], [8.632, 9.909, 14.554], [1.151, 4.747, 21.149], [0.951, 10.068, 16.798], [7.844, 8.251, 22.678], [2.589, 4.745, 22.679], [9.033, 9.17, 17.227], [2.611, 5.357, 14.864], [5.971, 1.117, 18.949], [2.165, 1.388, 17.028], [1.154, 8.246, 21.146], [4.986, 6.502, 20.671], [5.922, 4.718, 19.032], [3.5, 5.541, 17.436], [8.978, 2.065, 15.205], [10.068, 8.704, 15.265], [2.846, 2.456, 11.648], [6.419, 5.266, 13.169], [1.154, 1.246, 21.146], [7.845, 1.249, 22.677], [6.266, 9.478, 16.94], [8.442, 7.237, 15.584], [7.431, 7.732, 17.266], [5.569, 2.926, 18.213], [2.59, 8.248, 22.677], [5.865, 6.532, 16.895], [7.513, 6.5, 20.867], [2.267, 9.998, 20.861], [4.366, 6.128, 15.408], [8.491, 6.47, 18.306], [0.87, 2.884, 16.745], [10.283, 4.752, 22.623], [10.276, 10.301, 18.525], [10.284, 8.248, 22.618], [8.99, 6.498, 22.25], [4.984, 3.005, 20.672], [10.237, 6.501, 20.662], [7.842, 4.75, 22.68], [3.735, 2.996, 22.256], [8.99, 9.998, 22.247], [6.402, 1.249, 21.156], [10.24, 10.001, 20.662], [3.737, 9.996, 22.253], [0.869, 8.417, 19.02], [9.258, 3.051, 16.747], [2.435, 1.233, 14.87], [4.823, 6.394, 18.604], [3.736, 6.496, 22.256], [6.402, 8.25, 21.155], [5.075, 9.785, 18.548], [3.538, 10.335, 17.369], [0.843, 7.172, 16.779], [2.372, 8.528, 17.221], [7.141, 2.89, 17.082], [7.734, 0.497, 16.253], [1.575, 4.943, 16.605], [1.196, 9.393, 14.304], [4.922, 9.409, 15.5], [3.753, 5.904, 11.245], [6.829, 0.137, 13.082], [3.583, 8.004, 15.796], [5.976, 0.752, 14.988], [9.501, 1.514, 13.478], [0.886, 5.016, 18.8], [6.843, 3.857, 11.833], [4.565, 2.268, 14.663], [8.12, 1.523, 12.18], [3.125, -0.01, 12.705], [1.519, 5.95, 13.438]]}, "run_times": ["melt and quench of 2 cells with the learned potential PET-MAD, 64 runs (160 atoms): 1,886 to 5,383 s each on 4 vCPUs (AMD EPYC, Intel Xeon).", "r²SCAN relaxation, 128 runs (160 atoms): 102 to 1,441 s each on 16 vCPUs (AMD EPYC, Intel Xeon).", "HSE06 single point, 4 runs (160 atoms): 375 to 519 s each on 16 vCPUs (AMD EPYC)."]}